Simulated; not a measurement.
{"formula": "Fe3Al2Si4", "space_group": "Cmcm", "property": "Seebeck coefficient against doping and temperature", "of": {"carriers": "electrons"}, "method": {"name": "Boltzmann equation at a constant relaxation time, on r²SCAN's bands with spin–orbit coupling", "program": "The DFT code and BoltzTraP2 26.3.1", "known_error": "In our tests on six undoped semimetals at 300 K, it had the wrong sign in four, and missed the measured coefficients by 9 to 177 μV/K. In later tests with the DFT code on ScAs and WSi₂, whose bands overlap by over 1 eV, it had the right signs, and missed their small coefficients by up to 7 μV/K. Our only test on a doped crystal whose bands overlap by over 0.1 eV in r²SCAN was Cu₃SbSe₄, which is really a semiconductor, and there it missed measured coefficients by up to 340 μV/K."}, "notes": ["Each mass is that of one parabolic band with as many electrons and the same conductivity or Seebeck coefficient. Those are of the electrons alone, and count the undoped crystal's own among them. The Seebeck mass is null where no such band was found.", "While one sign of carrier conducts, the coefficient depends on how the relaxation time changes with energy, and not on its length. The second set of values has scattering in proportion to the density of states, which in doped crystals missed measurements by more, nearly always falling short, and sometimes had the wrong sign. Among undoped semimetals it had the measured sign in CoSi, NbP, NbAs, TaAs and ScAs, but on r²SCAN's bands not in Fe₂VAl.", "Doping only moves the Fermi level in the static crystal's bands, which is crude at 10²¹ per cm³. Phonon drag and polarons are left out, and whether the crystal can be so doped or so heated isn't calculated.", "The remaining notes are on the crystal's structure and ground state.", "r²SCAN puts the magnetic metals Cr, Fe and Co too low in energy beside many of their compounds, so one that has been made can seem unstable, most of all where that element is among its competing phases."], "caution": "Some of these results are doubtful; see the notes after them.", "values": {"net_doping_per_cm3": [1e+18, 1e+19, 1e+20, 1e+21], "seebeck_coefficient_microvolt_per_K": {"300 K": [0, 0, 0, 1], "600 K": [2, 2, 2, 5], "900 K": [5, 5, 6, 8]}, "seebeck_coefficient_with_scattering_by_density_of_states_microvolt_per_K": {"300 K": [-4, -4, -4, 4], "600 K": [3, 3, 4, 18], "900 K": [12, 12, 13, 26]}, "seebeck_coefficient_by_axis_microvolt_per_K": {"a": {"300 K": [-1, -1, -1, 1], "600 K": [1, 1, 1, 5], "900 K": [5, 5, 5, 9]}, "b": {"300 K": [14, 14, 13, 7], "600 K": [21, 21, 21, 9], "900 K": [23, 23, 22, 7]}, "c": {"300 K": [8, 8, 7, -2], "600 K": [7, 7, 6, -10], "900 K": [3, 3, 1, -16]}}, "conductivity_over_relaxation_time_1e18_per_ohm_m_s": {"300 K": [210, 210, 210, 210], "600 K": [210, 210, 210, 210], "900 K": [210, 210, 210, 200]}, "conductivity_over_relaxation_time_by_axis_1e18_per_ohm_m_s": {"a": {"300 K": [580, 580, 580, 590], "600 K": [580, 580, 580, 580], "900 K": [570, 570, 570, 560]}, "b": {"300 K": [22, 22, 22, 20], "600 K": [23, 23, 23, 21], "900 K": [25, 25, 25, 23]}, "c": {"300 K": [22, 22, 22, 22], "600 K": [23, 23, 23, 23], "900 K": [25, 25, 25, 26]}}, "undoped_seebeck_coefficient_microvolt_per_K": {"300 K": 0, "600 K": 2, "900 K": 5}, "undoped_seebeck_coefficient_with_scattering_by_density_of_states_microvolt_per_K": {"300 K": -4, "600 K": 3, "900 K": 12}, "undoped_seebeck_coefficient_by_axis_microvolt_per_K": {"a": {"300 K": -1, "600 K": 1, "900 K": 5}, "b": {"300 K": 14, "600 K": 21, "900 K": 23}, "c": {"300 K": 8, "600 K": 7, "900 K": 3}}, "undoped_conductivity_over_relaxation_time_1e18_per_ohm_m_s": {"300 K": 210, "600 K": 210, "900 K": 210}, "undoped_conductivity_over_relaxation_time_by_axis_1e18_per_ohm_m_s": {"a": {"300 K": 580, "600 K": 580, "900 K": 570}, "b": {"300 K": 22, "600 K": 23, "900 K": 25}, "c": {"300 K": 22, "600 K": 23, "900 K": 25}}, "undoped_carriers_of_each_sign_per_cm3": {"300 K": 7.9e+21, "600 K": 7.9e+21, "900 K": 7.8e+21}, "fermi_level_above_the_conduction_band_bottom_eV": {"300 K": [1.04, 1.04, 1.05, 1.12], "600 K": [1.04, 1.04, 1.05, 1.11], "900 K": [1.04, 1.04, 1.04, 1.1]}, "conductivity_mass_in_electron_masses": {"300 K": [2.2, 2.2, 2.2, 2.3], "600 K": [2.2, 2.2, 2.2, 2.3], "900 K": [2.2, 2.2, 2.2, 2.3]}, "seebeck_mass_in_electron_masses": {"300 K": [null, null, null, null], "600 K": [null, null, null, null], "900 K": [null, null, null, null]}, "highest_power_factor_over_relaxation_time_1e10_W_per_m_K2_s": {"300 K": 0.0029}, "doping_at_that_power_factor_per_cm3": {"300 K": 1e+20}, "seebeck_coefficient_at_that_power_factor_microvolt_per_K": {"300 K": 0}, "overlap_of_these_bands_eV": 1.66}, "structure": {"cell": {"a": 3.626, "b": 12.121, "c": 9.977}, "sites": [["Fe", "4c", 0, 0.1471, 0.25], ["Fe", "8f", 0, 0.35, 0.1258], ["Al", "8f", 0, 0.4425, 0.6097], ["Si", "4c", 0, 0.7585, 0.25], ["Si", "4c", 0, 0.9539, 0.25], ["Si", "8f", 0, 0.1809, 0.0134]], "relaxed_in": "r²SCAN", "starting_structure": "a measured one from the Crystallography Open Database"}, "ground_state": {"method": "r²SCAN", "program": "dft", "energy_above_hull_meV_per_atom": 26, "magnetic_order": "none"}, "notes_on_the_results": {"notes": ["The undoped crystal's own electrons and holes change the coefficient by 10 μV/K or more up to 10²¹ per cm³ at 300 K, up to 10²¹ at 600 K and up to 10²¹ at 900 K, and the second set's often at heavier doping and lower temperature too. Those values, of which some even have their sign reversed, hang on the overlap, and on giving electrons and holes the same relaxation time.", "The bands have an overlap of 1.66 eV, against an overlap of 1.62 eV without spin–orbit coupling. A narrow gap or an overlap can change much with the method, and these results with it.", "Within 0.3 eV of their bottom, the conduction bands have minima at the zone-boundary point k = (0.5, 0.5, 0.5) (one valley, shared by 2 bands). Here k is in the reciprocal axes of the conventional cell. Valleys with a barrier of under 15 meV between them count as one.", "BoltzTraP2 interpolated the bands from 764 k-points that symmetry leaves distinct, and misses further points in and around the overlap by about 7 meV.", "If the real crystal has a gap, even HSE06 may leave it too narrow or closed, since the structure was relaxed without one, which can move the bonds that set it.", "The undoped values hang on the overlap, and the coefficient above all on the assumption that electrons and holes have the same relaxation time.", "The values without an axis are for grains of all orientations side by side. It can conduct under 5% as well along b and along c as it does at best, so the coefficient there is of little use, and a few carriers of the other sign can set it.", "The highest power factor is sought among the dopings of 10¹⁷ to 10²¹ per cm³ that give the coefficient the carriers' own sign, and leave the Fermi level within 0.5 eV of the overlap. At 600 and 900 K there is no such doping. At 300 K its coefficient is under 100 μV/K in size, so the carriers' own conduction of heat would leave a poor thermoelectric."]}, "run_times": {"this_property": ["r²SCAN+SOC single point with band energies, 6 runs (18 atoms, 288 k-points): from 2.0 min (bands at 42 k-points) to 5.8 min (bands at 132 k-points) on 16 vCPUs, summing to 26 min.", "BoltzTraP2, band interpolation and Boltzmann transport (18 atoms, 25 bands, 764 irreducible k-points): 32 s on 4 vCPUs (AMD EPYC).", "BoltzTraP2, band interpolation and search for valleys (18 atoms, 25 bands, 764 irreducible k-points): 20 s on 4 vCPUs (AMD EPYC).", "Together these used 7.0 vCPU-hours."]}}